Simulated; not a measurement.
{"step": "Ni(CH3C(O)CHC(CH2)O)(acac)* → Ni(acac)* + CH3C(O)CHC(CH2)O*", "abbreviations": {"acac": "acetylacetonate, C5H7O2"}, "face": "NiSi(111)", "about": "Part of a network of reactions for the thermal atomic layer deposition of NiSi on itself. The slab was cut from the crystal at rev-vdW-DF2's lattice (a = 5.156, b = 3.364, c = 5.600 Å), and is 8.2 Å thick, with its lowest 57% of atoms held and Ni and Si outermost. In rev-vdW-DF2 it had the lowest surface energy, by only 1 to 3%, of 39 endings of 9 low-index faces that aren't polar, each in its smallest cell, at chemical potentials midway between those of the film's equilibria with its two neighbouring solids. In rev-vdW-DF2's tests of this slab with Cl, CO and an adatom, a finer k-mesh than the energies' moved an energy of adsorption by up to 0.01 eV (0.8%), a wider cell (where the site was the same) by 0.009 eV (0.7%), and more held layers by 0.03 eV (2.3%), where the percentages are of those energies' mean size.", "method": "Plane-wave PAW DFT in our DFT code. rev-vdW-DF2 made the structures and vibrations, from starts that learned potentials proposed, and r²SCAN+rVV10, optB88-vdW and RPBE are single points on those structures. optB88-vdW is close kin to rev-vdW-DF2, so their agreement shows little, and RPBE has no dispersion, so it binds large fragments too weakly. A star marks what is adsorbed. Each fragment is alone in its cell on a clean face, where a film that grows is crowded and rough. Energies are electronic, with no zero-point energy unless they say so. The slab is Ni56Si64, with its lowest 68 atoms held, in a cell of 1.54 nm² by 27.5 Å, with a dipole correction. Its k-mesh is 2×2 shifted for structures and 3×3 shifted for energies, which are extrapolated from a Gaussian smearing of 0.2 eV. Each energy had a search for lower electronic states. rev-vdW-DF2's also tested for a magnet, and the other methods have spin only where it found one. Wavenumbers are with the slab held still, so by the reduced mass the stretch of a bond to one of its atoms is too low, by up to about half where that atom is much the lighter. Reactants and products are each at their lowest found, and apart, from runs that aren't among those timed here. Atoms count as bonded within 1.22 times the sum of their covalent radii plus 0.1 Å, and hollows of different stacking aren't told apart.", "search": "The learned potential PET-MAD began 32 scans, and refined the lowest, which it also tried at 24 other places. Another learned potential climbed from 32 copies of the lowest tops. DFT tried 2 of the lowest paths, and a lower one may exist. Moves between sites and conformers are taken to be faster than the step. One calculator jumped between all these structures, which is the likely cause of any warning on its trajectory's energy.", "known_errors": ["Against 15 barriers of small molecules on Ru, Rh, Ir and NiAl, derived from measurements (three are those of functionals that match molecular beams, one of them RPBE), the mean absolute error was 0.41 eV (46% of the mean size) in rev-vdW-DF2, 0.50 (55%) in r²SCAN+rVV10, 0.35 (39%) in optB88-vdW and 0.16 (18%) in RPBE. On average rev-vdW-DF2 put the 7 from the gas 0.56 eV (77%) too low, the 5 splittings on the surface 0.29 eV (31%) too low and the 3 recombinations 0.28 eV (22%) too high. In rev-vdW-DF2, 29 differences between them of over 0.2 eV (0.87 on average) were 58% off, and 86% had the right sign. So rev-vdW-DF2 missed our pass mark (0.2 eV and 25%, with differences under 50% off and 85% right in sign). RPBE met it. Trends between faces are barely tested. No measured case had a halogen, a precursor or a large ligand, or was on Mo or a silicide.", "In all 26 whole reactions that were checked against tabulated enthalpies (of metal halides, carbonyls and RuO₄), all four methods put the way from the gaseous precursor to the film too far uphill, by a mean 1.6 to 1.9 eV a molecule (47% to 57% of the mean size). Their spread doesn't show this error, and how it's shared among the steps is unknown.", "A random 162 steps were searched again on PET-MAD alone, about three times as hard and from another seed. In rev-vdW-DF2 its top was over 0.1 eV lower (about 14% of a typical barrier) in 24, and that much higher in 11. Only 10 of the lower ones were converged saddles that lead to the products, and those were at most 0.5 eV lower.", "As a test of the program alone, VASP made r²SCAN+rVV10 single points on the same structures for 1099 steps of smaller fragments without spin. Its barriers differed from our DFT code's by a mean 0.004 eV (0.6% of their mean size), and by at most 0.03."], "outcome": "The top is a saddle that was converged on DFT's forces, with a negative curvature along its mode. DFT relaxations from its two sides gave the structures before and after it. Those could stop at 0.05 eV/Å, so either may be a shelf and no true minimum.", "top_above_the_reactants_eV": {"rev-vdW-DF2": 0.63, "r²SCAN+rVV10": 0.63, "optB88-vdW": 0.64, "RPBE": 0.44, "range": "0.20 eV, 34% of their mean size (0.01 eV without RPBE)"}, "reaction_energy_eV": {"rev-vdW-DF2": -1.06, "r²SCAN+rVV10": -1.11, "optB88-vdW": -0.93, "RPBE": -0.93, "range": "0.18 eV, 18% of their mean size (0.18 eV without RPBE)", "signs": "agree"}, "rates": {"about": "By transition-state theory, at kT/h over the highest in free energy of the top and the two sides, with no tunnelling, diffusion or count of equivalent paths. Where two fragments meet, a constant is per site, and is to be multiplied by both coverages. The adsorbate's atoms vibrate harmonically on a rigid slab, with imaginary modes and those under 50 cm⁻¹ raised to that, which understates the entropy of what is loosely bound.", "°C": [200, 300, 400], "forward": {"rev-vdW-DF2_zero_point_change_to_the_top_eV": 0.0, "rev-vdW-DF2_prefactor_over_the_top_at_300_°C_per_s": "4.5e+12", "log10_rate_constant_per_s": {"rev-vdW-DF2": [6.0, 7.1, 8.0], "r²SCAN+rVV10": [5.9, 7.1, 7.9], "optB88-vdW": [5.9, 7.1, 7.9], "RPBE": [8.0, 8.8, 9.4], "range": [2.1, 1.7, 1.5], "range_without_RPBE": [0.1, 0.0, 0.1]}}, "backward": {"rev-vdW-DF2_zero_point_change_to_the_top_eV": 0.03, "rev-vdW-DF2_prefactor_over_the_top_at_300_°C_per_s": "1.2e+14", "log10_rate_constant_per_s": {"rev-vdW-DF2": [-4.4, -1.1, 1.2], "r²SCAN+rVV10": [-4.9, -1.5, 0.8], "optB88-vdW": [-3.0, 0.0, 2.1], "RPBE": [-1.0, 1.7, 3.6], "range": [3.9, 3.2, 2.8], "range_without_RPBE": [1.9, 1.5, 1.3]}}}, "in_rev-vdW-DF2": {"apart": {"Ni(CH3C(O)CHC(CH2)O)(acac)*": "Ni to 1 Ni and 3 Si; C to 1 Si (×2); C to 1 Ni; O to 1 Si (×2)", "Ni(acac)*": "Ni to 2 Ni and 3 Si; C to 1 Si (×2); O to 1 Si", "CH3C(O)CHC(CH2)O*": "C to 1 Si (×3); O to 1 Si (×2)"}, "along_the_path": {"before": {"eV_against_the_top_on_the_structures_mesh": -0.14, "parting_Ni1–O6_Å": 2.19, "bonded": "Ni to 1 Ni and 3 Si; C to 1 Si (×2); O to 1 Si (×3); C to 1 Ni"}, "top": {"eV_against_the_top_on_the_structures_mesh": 0.0, "parting_Ni1–O6_Å": 2.76, "bonded": "Ni to 3 Si; C to 1 Si (×2); O to 1 Si (×3); C to 1 Ni"}, "after": {"eV_against_the_top_on_the_structures_mesh": -0.01, "parting_Ni1–O6_Å": 2.96, "bonded": "Ni to 3 Si; C to 1 Si (×2); O to 1 Si (×3); C to 1 Ni"}}, "at_the_top": {"bonds_to_the_slab_Å": {"Ni1–Si(s)": [2.17, 2.19, 2.34], "C2–Si(s)": [1.95], "O6–Si(s)": [1.71], "C7–Ni(s)": [2.25], "C9–Si(s)": [1.99], "O14–Si(s)": [1.69], "O28–Si(s)": [1.77]}, "own_bonds_Å": {"C2–C5": 1.51, "C5–O6": 1.35, "C5–C7": 1.38, "C7–C9": 1.52, "C9–C10": 1.53, "C9–O14": 1.44, "C15–C19": 1.51, "Ni1–O20": 1.92, "C19–O20": 1.26, "C19–C21": 1.43, "C21–C23": 1.38, "C23–C24": 1.49, "C23–O28": 1.33}, "bader_charge_e": -3.7, "bader_charges_e": {"Ni1": -0.15, "C2": -0.58, "C5": 0.52, "O6": -1.34, "C7": -0.12, "C9": -0.02, "C10": 0.03, "O14": -1.3, "C15": 0.01, "C19": 0.85, "O20": -1.13, "C21": -0.03, "C23": 0.62, "C24": 0.0, "O28": -1.34}, "work_function_eV": {"clean": 4.92, "with_it": 3.78}, "d_band_centre_of_the_bonded_atoms_when_clean_eV": -2.01, "largest_move_of_a_slab_atom_Å": 1.09, "wavenumbers_cm-1": "19i 21 48 67 95 97 121 135 150 158 170 175 183 195 196 199 226 240 262 290 304 332 362 396 421 433 467 475 522 532 538 577 616 619 657 674 729 768 794 814 889 915 929 930 998 1002 1005 1018 1024 1027 1048 1053 1124 1143 1189 1237 1288 1340 1342 1352 1362 1371 1403 1409 1419 1421 1428 1428 1507 1513 1586 2876 2923 2946 2949 2978 2993 3011 3015 3018 3046 3058 3101 3114", "structure_Å": "Ni1 0.00 0.00 1.18; C2 -4.19 1.81 1.83; H3 -3.41 2.25 2.48; H4 -5.19 2.09 2.17; C5 -4.01 0.32 1.70; O6 -2.74 -0.09 1.52; C7 -5.00 -0.65 1.75; H8 -5.96 -0.35 2.16; C9 -4.88 -2.15 1.57; C10 -5.58 -2.90 2.70; H11 -5.56 -3.98 2.50; H12 -5.06 -2.71 3.66; H13 -6.63 -2.60 2.81; O14 -3.56 -2.71 1.46; C15 0.28 1.29 5.24; H16 0.08 0.42 5.90; H17 0.99 1.94 5.75; H18 -0.67 1.81 5.07; C19 0.81 0.79 3.92; O20 -0.03 0.63 2.99; C21 2.21 0.51 3.84; H22 2.79 0.71 4.74; C23 2.94 0.02 2.77; C24 4.41 -0.16 2.88; H25 4.70 -1.13 2.45; H26 4.75 -0.09 3.92; H27 4.91 0.62 2.28; O28 2.37 -0.29 1.61; Si(s) -2.01 0.12 -0.01; Si(s) 0.43 1.38 -0.45; Si(s) -0.24 -1.61 -0.29; Si(s) -3.93 2.21 -0.06; Ni(s) -5.40 0.22 -0.29; Si(s) -5.87 -2.20 -0.15; Si(s) -2.99 -3.46 0.06; Si(s) 2.92 -0.77 0.00"}}, "notes": ["Whatever has over nine atoms other than H is in a wider cell than the rest. Each energy is taken against its own cell's clean slab."], "notes_on_the_results": {"doubts": ["The top moves an atom of the slab by 1.09 Å, so it doesn't simply lie on the face as that was cut."]}, "run_times": ["a search for a fragment's poses with the learned potential PET-MAD (148 atoms): 1,741 s on 16 vCPUs (AMD EPYC).", "a search for a step's saddles with the learned potential PET-MAD (148 atoms): 2,851 s on 16 vCPUs (AMD EPYC).", "rev-vdW-DF2 search for a saddle and its ends in our DFT code, with the learned potential PET-MAD choosing the steps, 2 runs (148 atoms): 478 to 1,012 s each on 16 vCPUs (AMD EPYC).", "rev-vdW-DF2 relaxation of a slab in our DFT code (120 atoms): 55 s on 16 vCPUs (AMD EPYC).", "rev-vdW-DF2 single point on a slab in our DFT code, with a search for lower electronic states, 3 runs (120 to 148 atoms): 36 to 1,839 s each on 16 vCPUs (AMD EPYC, Intel Xeon).", "r²SCAN+rVV10 single point on a slab in our DFT code, with a search for lower electronic states, 2 runs (120 to 148 atoms): 214 to 349 s each on 16 vCPUs (AMD EPYC).", "optB88-vdW single point on a slab in our DFT code, with a search for lower electronic states, 2 runs (120 to 148 atoms): 69 to 85 s each on 16 vCPUs (AMD EPYC).", "RPBE single point on a slab in our DFT code, with a search for lower electronic states, 2 runs (120 to 148 atoms): 54 to 107 s each on 16 vCPUs (AMD EPYC, Intel Xeon).", "searches for saddles and their ends with a learned potential, and not DFT (148 atoms): 40 s on one shared H100.", "rev-vdW-DF2 force constants of an adsorbate by finite differences in our DFT code, 5 runs (148 atoms): 905 to 3,993 s each on 16 vCPUs (AMD EPYC, Intel Xeon)."]}